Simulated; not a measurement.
{"formula": "Hf3ZrSn2C2", "space_group": "P3m1", "property": "band gap", "method": {"name": "HSE06, without phonons or spin–orbit coupling", "program": "dft", "known_error": "In our tests HSE06 closed several narrow gaps, of up to 0.3 eV, and an optical one of 0.75 eV. A zero can also be false where the real crystal has a lower symmetry."}, "structure": {"cell": {"a": 3.339, "c": 14.501}, "sites": [["Hf", "1a", 0, 0, 0], ["Hf", "1a", 0, 0, 0.3286], ["Hf", "1b", "1/3", "2/3", 0.4974], ["Zr", "1b", "1/3", "2/3", 0.8286], ["Sn", "1a", 0, 0, 0.6618], ["Sn", "1b", "1/3", "2/3", 0.1645], ["C", "1c", "2/3", "1/3", 0.4128], ["C", "1c", "2/3", "1/3", 0.9178]], "relaxed_in": "r²SCAN", "starting_structure": "a calculated one from the Open Quantum Materials Database"}, "values": {"band_gap_eV": 0.0, "band_gap_with_spin_orbit_eV": null}, "ground_state": {"method": "r²SCAN", "program": "dft", "energy_above_hull_meV_per_atom": 14, "band_gap_eV": 0.0, "band_gap_with_spin_orbit_eV": 0.0, "magnetic_order": "none"}, "notes_on_the_results": {"notes": ["HSE06 with spin–orbit coupling wasn't run, since so plain a metal would have no gap with it either."]}, "run_times": {"this_property": ["HSE06 single point with band energies (8 atoms, 144 k-points, bands at 6 k-points): 43 s on 16 vCPUs (AMD EPYC)."]}}